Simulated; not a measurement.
{"formula": "Hf0.629Zr0.371S2", "space_group": "P-3m1", "property": "random alloy", "of": {"alloy": "Hf1-xZrxS2", "x": 0.371}, "method": {"name": "r²SCAN+rVV10 on a special quasirandom cell of 105 atoms, at 0 K and without the entropy of mixing; the gap is HSE06's without spin–orbit coupling, self-consistent on one k-point, plus what a dense mesh adds in the end members, and with degenerate band edges averaged", "program": "The DFT code, and icet 4.0 for the arrangement", "known_error": "In our tests on 150 semiconductors to which it gave 1 to 4 eV, HSE06 missed the measured gap by 0.3 eV on average, and was up to about 1 eV too narrow in ionic ones; in 15 alloys, mostly of tetrahedral semiconductors, its bowing was 0.2 eV off on average."}, "notes": ["A point with no name holds a band edge of an end member, and in the alloy may lie on a valley's slope.", "The distances are means over each shared site's 6 nearest atoms.", "Our list of phases has no other structure of this formula, so none was compared.", "Coordinates of k are in the reciprocal axes of the conventional cell."], "structure": {"cell": {"a": 3.647, "c": 5.871}, "sites": [[{"Hf": 0.629, "Zr": 0.371}, "1a", 0, 0, 0], ["S", "2d", "1/3", "2/3", 0.2452]], "relaxed_in": "r²SCAN+rVV10", "starting_structure": "one between the relaxed HfS2 and ZrS2, both begun in the structure of HfS2, which is a calculated one from the Materials Project"}, "values": {"band_gap_eV": 1.76, "band_gap_with_spin_orbit_eV": 1.76, "gap_type": "indirect", "valence_top_at": "near k = (0.07, 0.02, 0)", "conduction_bottom_at": "L", "least_direct_gap_at_the_points_calculated_eV": 2.65, "gaps_to_the_conduction_edge_at_other_points_eV": {"M": 1.9, "near k = (0, 0.29, 0.26)": 2.11}, "bowing_at_this_x_eV": 0.11, "end_members_gaps_in_this_structure_eV": {"HfS2": 1.85, "ZrS2": 1.67}, "mixing_energy_meV_per_atom": 0.5, "interaction_parameter_eV_per_shared_site": 0.007, "formation_energy_eV_per_atom": -1.802, "density_g_per_cm3": 5.16, "volume_Å3_per_atom": 22.54, "volume_above_vegards_law_percent": 0.0, "mean_nearest_neighbour_distances_Å": {"Hf–S": 2.54, "Zr–S": 2.56}}, "ground_state": {"method": "r²SCAN+rVV10", "program": "dft", "energy_above_hull_meV_per_atom": 1}, "notes_on_the_results": {"notes": ["The structure is the supercell's average, in HfS2's symmetry, and the atoms lie up to 0.03 Å from its sites. A learned potential took the relaxation's first steps, and DFT finished it.", "The formation energy is relative to ω-Zr (lower in r²SCAN+rVV10 than its usual form), hcp Hf and orthorhombic S₈."]}, "run_times": {"this_property": ["r²SCAN+rVV10 single point, 5 runs (3 atoms): from 2 s (144 k-points) to 11 s (196 k-points, spin-polarised) on 4 vCPUs (AMD EPYC), summing to 26 s.", "r²SCAN+rVV10 relaxation, 4 runs (3 atoms): from 9 s (700 k-points, 5 steps) to 28 s (196 k-points, 9 steps) on 4 vCPUs (AMD EPYC), summing to 70 s.", "r²SCAN+rVV10 relaxation (105 atoms, 2×2×2 k-mesh, 6 steps): 20 min on 16 vCPUs (AMD EPYC).", "r²SCAN+rVV10 single point with band energies, 7 runs (3 atoms): from 2 s (196 k-points, bands at 12 k-points) to 4 s (196 k-points, bands at 119 k-points) on 4 vCPUs (AMD EPYC), summing to 20 s.", "r²SCAN+rVV10 single point with band energies (105 atoms, 1 k-point, bands at 19 k-points): 20 min on 16 vCPUs (AMD EPYC).", "r²SCAN+rVV10+SOC single point with band energies, 3 runs (3 atoms): from 8 s (144 k-points, bands at 11 k-points) to 10 s (35 k-points, bands at 7 k-points) on 4 vCPUs (AMD EPYC), summing to 26 s.", "The learned potential PET-MAD, first guess at the structure, which DFT may not use (3 atoms): 12 s on 4 vCPUs (AMD EPYC).", "The learned potential PET-MAD, relaxations of the shaken end members, with the choice of their supercell (105 atoms): 51 s on 4 vCPUs (AMD EPYC).", "HSE06 single point with band energies, 4 runs (3 atoms, bands at 7 k-points): from 16 s to 32 s (both of those: 35 k-points) on 16 vCPUs (AMD EPYC), summing to 1.8 min.", "icet and the learned potential PET-MAD, search for a special quasirandom structure, and its relaxation to start DFT from (105 atoms): 50 s on 4 vCPUs (AMD EPYC).", "HSE06 single point with unfolded bands (105 atoms, 1 k-point, bands at 6 k-points): 64 min on 32 vCPUs (Intel Xeon).", "Together these used 46 vCPU-hours.", "Of these, the runs added for a random alloy's supercell used 46 vCPU-hours.", "Its runs, timed or not, include those on its pure end members."]}}